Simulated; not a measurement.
{"formula": "CuInTe2", "space_group": "I-42d", "property": "point defect", "of": {"defect": "In on Te's site"}, "method": {"name": "HSE06 supercell at one k-point, with the atoms held where r²SCAN+rVV10 left them after a search in PBEsol, and corrected for its size", "program": "VASP 6.6.1, with our DFT code for the band gap and the permittivities, our DFT code for the step to the valence-band top, and pydefect 0.10.1 for the correction", "known_error": "This sort of defect wasn't checked systematically, but donors' levels deeper than 0.1 eV were 0.3 eV from measured ones on average, and anion vacancies' 0.5 eV. Any check of this hybrid's levels against measurement, here or in the notes, used r²SCAN's step from the supercell's highest filled level to the valence-band top. None was repeated with the hybrid's own step, which is used here. That step is calculated in our DFT code, and is taken to be the same in VASP."}, "notes": ["Only the nearest neighbours are listed, so longer bonds may be left out.", "The remaining notes are on the crystal's structure and ground state.", "The ground state's two gaps alone don't show whether spin–orbit coupling has inverted the bands.", "r²SCAN+rVV10 puts Cu's and Ag's filled d levels too high, so such a compound's gap is typically 0.6 to 1.1 eV too narrow, and can close.", "With spin–orbit coupling a gap in r²SCAN+rVV10 is usually too narrow, unless the bands are inverted, so it needn't be nearer the real one than the gap without."], "caution": "Some of these results are doubtful; see the notes after them.", "values": {"host_band_gap_eV": 1.02, "stable_charges": [0, -1], "further_charges_may_be_stable": true, "transition_levels": [{"charges": "0/-1", "above_valence_band_eV": 0.64, "below_conduction_band_eV": 0.39}]}, "structure": {"cell": {"a": 6.197, "c": 12.416}, "sites": [["Cu", "4a", 0, 0, 0], ["In", "4b", 0, 0, 0.5], ["Te", "8d", 0.2157, 0.25, 0.125]], "relaxed_in": "r²SCAN+rVV10", "starting_structure": "a measured one from the Crystallography Open Database"}, "ground_state": {"method": "r²SCAN+rVV10", "program": "our DFT code", "energy_above_hull_meV_per_atom": 0, "magnetic_order": "none"}, "notes_on_the_results": {"notes": ["Charges from +1 to −3 were calculated, in a supercell of 48 atoms whose images lie 11.6 Å apart. There, at one mean-value k-point, away from Γ, VASP relaxed 14 defect structures with PBEsol, and then, with r²SCAN+rVV10, the best at each charge that the defect held. A relaxation stops, often at its first step in the second functional, once it is predicted to gain under 4 meV more in the first or 8 meV in the second, and that gain is counted. One that runs out of steps may have up to 50 meV left. The size correction (after Kumagai and Oba) uses a static permittivity of 12.0 to 12.4 by axis, from our DFT code's perturbation theory with r²SCAN. That functional gives this crystal a direct gap of only 0.48 eV, so the permittivity is a rough one, from a coarse k-mesh that avoids the points of high symmetry.", "VASP then ran HSE06 on four of the defect's structures and on the perfect cell, with the atoms held. Those are the states that were stable in r²SCAN or might become so, and the hybrid hasn't tested any other charge. The valence-band top is the perfect cell's highest level, moved by HSE06's own step from its k-point to the true top, and the gap of 1.0 eV is HSE06's by our DFT code. These values leave out spin–orbit coupling, which narrows the ground state's gap by 0.18 eV. The step from the perfect cell's highest filled level to the valence-band top is 0.42 eV, by two HSE06 runs in our DFT code on r²SCAN+rVV10's structures: the perfect supercell at its one k-point, and the crystal's own cell on a k-mesh. Having only one k-point shifts that level, usually downwards through the exact exchange, and counting the step from it cancels that error.", "A charge of +1 isn't counted, since its last carriers may belong to the host, and stay near the defect only in so small a cell. But it may be a real state of the defect.", "As the Fermi level rises through the gap, the defect's charge seems to go from +1 to 0, then −1. (+1/0) isn't settled, and came out 0.35 eV above the valence-band top and 0.68 eV below the conduction-band bottom. (0/−1) lies 0.64 eV above the valence-band top and 0.39 eV below the conduction-band bottom.", "Counting from the valence-band top, the study from r²SCAN+rVV10's energies, in the same gap, has (0/−1) at 0.72 eV. Not all of that study's levels are settled.", "At a charge of −1, it has 2 Cu at 2.58 to 2.74 Å and 2 In at 2.86 Å, where Te had 2 Cu at 2.57 Å and 2 In at 2.81 Å, and lies 0.7 Å off the site. At a charge of 0, with one unpaired electron, it has 2 Cu at 2.63 to 2.74 Å and 2 In at 2.83 Å, where Te had 2 Cu at 2.57 Å and 2 In at 2.81 Å, and lies 0.5 Å off the site. At a charge of +1, it has 2 Cu at 2.72 to 2.76 Å and 2 In at 2.86 Å, where Te had 2 Cu at 2.57 Å and 2 In at 2.81 Å, and lies 0.3 Å off the site."]}, "run_times": {"this_property": ["Our DFT code, r²SCAN single point, 2 runs (8 atoms): 7 s (36 k-points) and 10 s (144 k-points) on 4 vCPUs (AMD EPYC).", "Our DFT code, r²SCAN single point with band energies, 3 runs (8 atoms): from 9 s (75 k-points, bands at 4 k-points) to 18 s (5×5×5 k-mesh, bands at 61 k-points) on 4 vCPUs (AMD EPYC), summing to 38 s.", "Our DFT code, HSE06 single point with band energies (8 atoms, 75 k-points, bands at 1 k-point): 62 s on 16 vCPUs (AMD EPYC).", "Our DFT code, r²SCAN DFPT permittivity and Born charges with their ground state (8 atoms, 32 k-points): 6.4 min on 4 vCPUs (AMD EPYC).", "Our DFT code, r²SCAN DFPT Γ-point phonons with their ground state (8 atoms, 32 k-points): 18 min on 4 vCPUs (AMD EPYC).", "pydefect, finite-size charge corrections, 18 runs: 2 to 3 s each on 4 vCPUs (AMD EPYC), summing to 40 s.", "Our DFT code, HSE06 single point of the perfect supercell for the step to the valence-band top (48 atoms, 1 k-point): 17 s on 16 vCPUs (Intel Xeon).", "Our DFT code, HSE06 single point with band edges for the step to the valence-band top (8 atoms, 100 k-points): 18 s on 16 vCPUs (Intel Xeon).", "Its runs, timed or not, include those on the perfect crystal, and the semilocal search for the defect's structures."]}}